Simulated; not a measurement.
{"material": "amorphous SiO₂/largely crystalline HfO₂ with an oxide layer of 50% Na and 50% Zr", "family": "dipole layers between amorphous silica and largely crystalline hafnia", "design": {"dopant": "Zr", "codopant": "Na", "share": 50}, "added_cations_1e14_per_cm2": {"Na": 3.63, "Zr": 3.63}, "method": "Learned potentials made this structure. NEP89 quenched the two films, and PET-MAD relaxed them, and then, with every mass set to 25 u, melted the middle of the stack at 5000 K, held it at 3200 K for 4.5 ps, cooled it to 1400 K in 9 ps and then to 100 K, and relaxed it. r²SCAN at 500 eV (PAW, Γ point, dipole correction) then relaxed it for up to 12 steps, towards 0.12 eV/Å. Atoms tagged 0 stayed where the potentials put them, and those tagged 2 moved as one body. The undoped stacks' and crystalline oxides' values were calculated beforehand in the DFT code, with the same PAW files. A threshold shift is the vacuum step of a blank, which is the same stack with a layer of HfO₂, less this stack's.", "check_against_measurements": "This method missed its check: for six elements, differences between mean shifts were 0.32 V off, where 0.25 was allowed and predicting no change gives 0.44. That supports a large change's direction, and not its size. The other quantities are unchecked. No measured shift was compared for Na. No measured shift was compared for Zr.", "limits": "There is no silicon channel, gate metal or fixed charge, and the layer was put at the interface by hand. The potentials have no explicit long-range electrostatics. PET-MAD's energies favour large dipoles more than r²SCAN's do, so it probably exaggerates differences between layers. The slab's free faces can set its gap. The melt's height is fixed by an assumed volume for each oxide, which the added thickness mostly repeats.", "note": "This is one small glass. Its step scatters from glass to glass by 0.6 to 1.2 V, depending on the layer, so only the mean of many is a prediction. A state's shares are as the DFT code divides it among the atoms, and another division would give other shares.", "zero_of_the_shifts": "The blank only adds HfO₂ to HfO₂, which should shift nothing, yet its vacuum step lies 0.26 ± 0.05 V from that of the stack with no layer, for an unknown cause. So the zero of these shifts is unsure by about that much, and those from the blank were mostly more negative than the measured ones.", "threshold_shift_of_all_cells_V": {"mean": -0.966, "standard_error": 0.083, "cells": 127, "mean_from_the_stack_with_no_layer": -0.701}, "r2SCAN": {"vacuum_step_hafnia_less_silica_eV": -0.156, "slab_gap_eV": 4.03, "highest_filled_state_shares": {"O": 0.95, "Si": 0.0, "Hf": 0.04, "Zr": 0.0, "Na": 0.0}, "lowest_empty_state_shares": {"O": 0.42, "Si": 0.07, "Hf": 0.08, "Zr": 0.41, "Na": 0.02}, "threshold_shift_V": -1.462, "largest_force_left_eV_per_angstrom": 0.081, "dopants": {"Na": {"effective_coordination_number": 4.79, "oxygen_bond_angstrom": 2.484, "share_of_its_oxygens_on_Si": 0.62, "share_of_its_oxygens_on_Hf": 0.43}, "Zr": {"effective_coordination_number": 4.55, "oxygen_bond_angstrom": 2.031, "share_of_its_oxygens_on_Si": 0.56, "share_of_its_oxygens_on_Hf": 0.5}}, "Si_O_Si_bridges": 42, "oxygens_on_one_Si": 13, "O_O_bonds": 0}, "structure_from_the_learned_potentials": {"cell_angstrom": [10.5, 10.5, 29.0], "elements": "O O O O O O Si Si O Si Si O Si Si O O O Si O O O O O Si O Si O O O O O O Si O O Si Si Si O Si O O O O Si O O O Si O O Si Si Si O Si O O O Si O Si O O O Si O O O Si O O O Hf O Hf O O Hf O O O O O Hf Hf O O O O O O Hf O Hf O O O O Hf O O O O O O Hf Hf Hf Hf O O Hf O O O Hf Hf O O O Hf O O O Hf Hf Hf O Hf O O O Hf Hf O O Hf O O O O O Hf Zr Na Zr Zr Na Na O O Zr O Na O O O O O O O", "tags": "010010110101110000001111100001100101110110010101000011100010001111111111211221122212122212112112111122211112121122222122212122222121121112112111111111111111111111", "positions_angstrom": [[6.141, 8.973, 7.473], [4.384, 4.9, 10.755], [9.391, 1.949, 9.232], [10.166, 5.298, 6.426], [1.123, 7.789, 9.969], [6.963, 2.756, 8.585], [7.926, 2.62, 9.846], [9.941, 8.439, 13.556], [1.742, 6.793, 5.654], [4.912, 8.952, 10.761], [8.683, 5.002, 7.033], [6.949, 1.851, 10.949], [7.701, 9.604, 12.095], [5.475, 1.522, 11.625], [5.403, 3.307, 6.627], [3.148, 7.397, 7.831], [1.824, 9.548, 8.156], [3.17, 6.574, 6.427], [3.683, 3.306, 8.605], [4.172, 9.455, 9.222], [4.831, 9.353, 14.306], [0.69, 1.708, 14.585], [9.753, 6.097, 10.618], [3.582, 3.583, 10.205], [4.961, 7.381, 10.2], [0.199, 6.823, 6.177], [8.494, 9.266, 6.749], [4.538, 7.1, 5.698], [6.724, 8.22, 5.177], [10.396, 9.994, 13.583], [3.538, 3.183, 15.809], [7.877, 6.436, 6.811], [0.592, 8.653, 8.743], [5.392, 2.017, 13.19], [10.077, 9.801, 9.226], [9.042, 0.355, 9.701], [0.624, 6.81, 11.149], [3.472, 8.994, 13.514], [7.638, 0.006, 8.987], [8.539, 5.206, 10.1], [3.778, 8.541, 11.982], [3.407, 5.007, 6.678], [8.854, 4.558, 8.606], [1.816, 5.872, 11.645], [5.357, 8.448, 6.116], [8.411, 3.782, 10.874], [4.016, 9.436, 6.458], [1.344, 1.343, 12.097], [8.147, 7.855, 5.967], [7.968, 3.675, 6.347], [6.979, 1.038, 6.639], [7.304, 10.127, 7.46], [5.172, 6.102, 16.693], [5.465, 5.917, 10.004], [6.578, 8.877, 11.212], [4.506, 4.257, 7.594], [0.11, 7.644, 7.579], [5.345, 5.358, 8.507], [4.887, 0.068, 11.341], [3.329, 9.028, 7.906], [9.567, 7.525, 5.199], [6.842, 2.643, 6.975], [2.686, 3.565, 13.071], [2.687, 7.675, 14.147], [0.09, 3.578, 12.629], [1.11, 0.56, 13.556], [2.009, 3.361, 10.571], [4.962, 5.617, 18.216], [7.078, 5.867, 10.317], [1.503, 3.003, 12.093], [0.274, 7.764, 12.372], [2.501, 10.27, 13.753], [10.481, 3.649, 23.821], [0.979, 9.268, 18.726], [6.032, 4.823, 16.014], [10.479, 10.34, 22.295], [5.23, 9.221, 22.008], [6.992, 5.097, 20.23], [5.234, 1.022, 19.509], [5.229, 6.499, 21.809], [5.23, 3.97, 21.999], [6.977, 3.65, 23.818], [3.434, 5.339, 20.231], [8.729, 9.225, 22.003], [7.444, 3.45, 16.955], [6.979, 5.088, 22.289], [10.482, 6.456, 23.761], [10.477, 1.206, 23.772], [8.632, 3.559, 15.187], [1.728, 9.22, 22.004], [1.289, 8.905, 16.801], [3.621, 6.061, 16.114], [1.728, 7.747, 23.392], [3.974, 2.657, 19.721], [5.203, 4.327, 19.66], [8.73, 3.974, 22.007], [7.342, 9.65, 15.678], [3.544, 0.178, 20.201], [8.606, 4.988, 18.025], [1.47, 7.296, 15.842], [5.237, 1.248, 21.811], [8.729, 6.502, 21.806], [3.476, 8.896, 23.823], [8.795, 9.995, 18.144], [5.569, 10.315, 17.93], [8.382, 8.434, 13.034], [10.24, 3.748, 18.545], [1.729, 2.5, 23.397], [8.612, 6.426, 19.601], [5.229, 7.749, 23.395], [10.491, 2.34, 19.9], [0.542, 3.563, 16.659], [10.482, 5.086, 22.289], [3.48, 6.453, 23.765], [1.734, 6.497, 21.807], [10.478, 8.897, 23.82], [3.479, 10.334, 22.294], [7.079, 9.093, 17.615], [6.979, 6.456, 23.764], [6.98, 8.898, 23.821], [8.73, 1.254, 21.812], [2.062, 1.844, 19.799], [1.731, 3.967, 22.003], [7.032, 0.331, 20.166], [3.481, 3.647, 23.82], [3.48, 5.086, 22.29], [8.728, 7.752, 23.391], [5.231, 2.502, 23.394], [3.482, 1.205, 23.764], [8.928, 0.896, 19.546], [1.725, 1.247, 21.814], [7.266, 7.724, 19.081], [8.784, 2.338, 18.005], [6.98, 10.34, 22.296], [2.371, 4.404, 16.847], [10.451, 10.272, 20.231], [5.988, 7.467, 16.574], [8.73, 2.502, 23.398], [1.667, 0.656, 18.37], [2.451, 8.075, 19.353], [6.984, 1.207, 23.772], [10.415, 5.147, 20.108], [10.332, 7.547, 19.29], [1.672, 6.303, 19.628], [0.011, 3.583, 14.718], [2.731, 0.561, 10.286], [6.135, 0.323, 14.811], [5.001, 3.515, 14.611], [4.811, 7.723, 19.868], [8.51, 2.186, 12.775], [10.211, 7.602, 14.893], [4.337, 2.338, 10.838], [2.862, 5.624, 13.338], [1.382, 6.108, 17.539], [6.61, 7.596, 14.412], [6.163, 2.882, 18.526], [8.833, 10.485, 11.267], [6.309, 2.185, 15.684], [1.46, 5.23, 14.883], [1.876, 3.775, 18.723], [4.769, 5.252, 13.613], [7.191, 0.236, 13.127]]}, "structure_after_r2SCAN": {"cell_angstrom": [10.5, 10.5, 29.0], "elements": "O O O O O O Si Si O Si Si O Si Si O O O Si O O O O O Si O Si O O O O O O Si O O Si Si Si O Si O O O O Si O O O Si O O Si Si Si O Si O O O Si O Si O O O Si O O O Si O O O Hf O Hf O O Hf O O O O O Hf Hf O O O O O O Hf O Hf O O O O Hf O O O O O O Hf Hf Hf Hf O O Hf O O O Hf Hf O O O Hf O O O Hf Hf Hf O Hf O O O Hf Hf O O Hf O O O O O Hf Zr Na Zr Zr Na Na O O Zr O Na O O O O O O O", "tags": "010010110101110000001111100001100101110110010101000011100010001111111111211221122212122212112112111122211112121122222122212122222121121112112111111111111111111111", "positions_angstrom": [[6.141, 8.973, 7.473], [4.361, 4.964, 10.728], [9.391, 1.949, 9.232], [10.166, 5.298, 6.426], [1.166, 7.734, 9.908], [6.963, 2.756, 8.585], [7.936, 2.636, 9.848], [10.01, 8.518, 13.526], [1.742, 6.793, 5.654], [4.974, 8.984, 10.753], [8.683, 5.002, 7.033], [6.953, 1.893, 10.961], [7.737, 9.655, 12.142], [5.476, 1.566, 11.623], [5.403, 3.307, 6.627], [3.148, 7.397, 7.831], [1.824, 9.548, 8.156], [3.17, 6.574, 6.427], [3.683, 3.306, 8.605], [4.172, 9.455, 9.222], [4.89, 9.393, 14.336], [0.858, 1.774, 14.62], [9.785, 6.107, 10.661], [3.568, 3.63, 10.207], [5.052, 7.424, 10.167], [0.199, 6.823, 6.177], [8.494, 9.266, 6.749], [4.538, 7.1, 5.698], [6.724, 8.22, 5.177], [10.465, 10.069, 13.66], [3.662, 3.251, 15.76], [7.877, 6.436, 6.811], [0.592, 8.653, 8.743], [5.416, 1.998, 13.197], [10.077, 9.801, 9.226], [9.045, 0.36, 9.709], [0.659, 6.864, 11.172], [3.548, 9.055, 13.499], [7.638, 0.006, 8.987], [8.579, 5.216, 10.114], [3.878, 8.575, 11.983], [3.407, 5.007, 6.678], [8.854, 4.558, 8.606], [1.819, 5.967, 11.786], [5.357, 8.448, 6.116], [8.449, 3.789, 10.874], [4.016, 9.436, 6.458], [1.344, 1.413, 12.088], [8.147, 7.855, 5.967], [7.968, 3.675, 6.347], [6.979, 1.038, 6.639], [7.304, 10.127, 7.46], [5.196, 6.088, 16.596], [5.488, 5.938, 9.997], [6.624, 8.932, 11.244], [4.506, 4.257, 7.594], [0.11, 7.644, 7.579], [5.345, 5.358, 8.507], [4.926, 0.118, 11.267], [3.329, 9.028, 7.906], [9.567, 7.525, 5.199], [6.842, 2.643, 6.975], [2.682, 3.628, 13.062], [2.705, 7.77, 14.09], [0.086, 3.63, 12.659], [1.185, 0.629, 13.558], [1.99, 3.445, 10.567], [4.579, 5.28, 17.894], [7.102, 5.853, 10.31], [1.493, 3.078, 12.095], [0.284, 7.995, 12.228], [2.595, 10.354, 13.654], [10.589, 3.793, 23.792], [0.877, 9.424, 18.544], [6.2, 4.907, 15.956], [10.587, 10.483, 22.267], [5.338, 9.365, 21.98], [7.019, 5.228, 20.161], [5.374, 1.17, 19.471], [5.337, 6.643, 21.78], [5.338, 4.114, 21.97], [7.086, 3.794, 23.79], [3.558, 5.566, 20.182], [8.837, 9.368, 21.974], [7.594, 3.528, 16.945], [7.088, 5.232, 22.26], [10.59, 6.599, 23.732], [10.585, 1.35, 23.744], [8.769, 3.611, 15.214], [1.837, 9.364, 21.975], [1.276, 8.99, 16.645], [3.758, 6.132, 15.779], [1.837, 7.891, 23.364], [4.086, 2.77, 19.779], [5.221, 4.435, 19.611], [8.838, 4.118, 21.978], [7.446, 9.555, 15.72], [3.69, 0.292, 20.135], [8.725, 5.067, 17.998], [1.542, 7.345, 15.768], [5.345, 1.392, 21.783], [8.838, 6.646, 21.778], [3.585, 9.039, 23.794], [9.017, 10.071, 18.142], [5.753, 10.502, 17.829], [8.436, 8.486, 13.059], [10.393, 3.844, 18.542], [1.838, 2.644, 23.369], [8.696, 6.489, 19.58], [5.337, 7.892, 23.367], [10.603, 2.452, 19.916], [0.711, 3.688, 16.686], [10.59, 5.23, 22.261], [3.588, 6.597, 23.736], [1.842, 6.641, 21.778], [10.586, 9.041, 23.791], [3.588, 10.478, 22.266], [7.231, 9.209, 17.699], [7.087, 6.6, 23.735], [7.088, 9.042, 23.793], [8.839, 1.398, 21.783], [2.162, 1.904, 19.756], [1.84, 4.111, 21.974], [7.15, 0.403, 20.111], [3.589, 3.791, 23.791], [3.589, 5.229, 22.261], [8.837, 7.896, 23.362], [5.339, 2.646, 23.365], [3.59, 1.349, 23.735], [9.055, 1.033, 19.561], [1.834, 1.391, 21.786], [7.377, 7.853, 19.151], [8.912, 2.425, 18.008], [7.088, 10.484, 22.268], [2.599, 4.498, 16.892], [10.574, 10.404, 20.209], [6.0, 7.446, 16.797], [8.838, 2.645, 23.369], [1.711, 0.763, 18.293], [2.41, 8.324, 19.278], [7.092, 1.351, 23.743], [10.536, 5.275, 20.073], [10.368, 7.63, 19.178], [1.749, 6.541, 19.605], [0.16, 3.639, 14.757], [2.754, 0.556, 10.351], [6.233, 0.293, 14.922], [5.157, 3.511, 14.595], [4.801, 8.026, 19.933], [8.484, 2.323, 12.855], [10.28, 7.569, 14.785], [4.324, 2.408, 10.881], [3.006, 5.646, 13.401], [1.65, 6.228, 17.519], [6.886, 7.551, 14.603], [6.267, 2.982, 18.514], [8.85, 10.525, 11.278], [6.476, 2.209, 15.674], [1.552, 5.294, 14.89], [2.014, 3.794, 18.73], [4.919, 5.164, 13.501], [7.261, 0.265, 13.21]]}, "run_times": ["melt and quench of 2 cells with the learned potential PET-MAD, 64 runs (162 atoms): 2,088 to 6,656 s each on 4 vCPUs (AMD EPYC, Intel Xeon).", "r²SCAN relaxation, 127 runs (162 atoms): 109 to 982 s each on 16 vCPUs (AMD EPYC, Intel Xeon).", "HSE06 single point, 4 runs (162 atoms): 477 to 1,001 s each on 16 vCPUs (AMD EPYC, Intel Xeon)."]}